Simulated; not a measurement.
{"formula": "Bi3AsS6", "space_group": "Cmc2_1", "property": "electric field gradients and quadrupole couplings", "method": {"name": "r²SCAN+rVV10", "program": "dft", "known_error": "In our tests on 74 crystals, 83 quadrupole couplings of various elements lay typically 10% from the measured ones, and within 25% four times in five, though small ones can be far off."}, "notes": ["The gradients are for atoms at rest. Vzz is the tensor's principal value of largest size. A coupling is the size of eQVzz/h, for the isotope's tabulated quadrupole moment Q (Stone, IAEA, INDC(NDS)-0833, 2021, and for Bi arXiv:2503.19488). A site's number counts its element's sites in the structure's order. The gradients are calculated with harder PAW data than usual, which can change the gradients at elements other than Bi by about a tenth.", "Spin–orbit coupling is left out, which can move the gradients at and beside Bi. In our tests it moved some heavy elements' by next to nothing, and Bi's in Bi₂Se₃ by over half.", "The remaining notes are on the crystal's structure and ground state.", "Without spin–orbit coupling, the gap in r²SCAN+rVV10 of a compound of Pb, Bi or Po can be far wider than the real one, as it is in PbTe and Bi₂Te₃.", "With spin–orbit coupling a gap in r²SCAN+rVV10 is usually too narrow, so it needn't be nearer the real one than the gap without."], "caution": "Some of these results are doubtful; see the notes after them.", "values": {"sites": {"Bi1": {"Vzz_1e21_V_per_m2": -26.8, "asymmetry": 0.21, "Vzz_axis": "towards a neighbouring S", "isotope": "209Bi", "quadrupole_coupling_size_MHz": 273, "highest_NQR_line_MHz": 45.4}, "Bi2": {"Vzz_1e21_V_per_m2": 14.7, "asymmetry": 0.79, "Vzz_axis": "at 84° to its shortest bond (to S)", "isotope": "209Bi", "quadrupole_coupling_size_MHz": 150, "highest_NQR_line_MHz": 23.7}, "As": {"Vzz_1e21_V_per_m2": -12.4, "asymmetry": 0.42, "isotope": "75As", "quadrupole_coupling_size_MHz": 93.3, "highest_NQR_line_MHz": 48.0}, "S1": {"Vzz_1e21_V_per_m2": 6.23, "asymmetry": 0.27, "isotope": "33S", "quadrupole_coupling_size_MHz": 10.4, "highest_NQR_line_MHz": 5.28}, "S2": {"Vzz_1e21_V_per_m2": 5.39, "asymmetry": 0.36, "isotope": "33S", "quadrupole_coupling_size_MHz": 9.04, "highest_NQR_line_MHz": 4.62}, "S3": {"Vzz_1e21_V_per_m2": 12.1, "asymmetry": 0.94, "isotope": "33S", "quadrupole_coupling_size_MHz": 20.3, "highest_NQR_line_MHz": 11.6}, "S4": {"Vzz_1e21_V_per_m2": -7.01, "asymmetry": 0.72, "isotope": "33S", "quadrupole_coupling_size_MHz": 11.8, "highest_NQR_line_MHz": 6.37}}}, "structure": {"cell": {"a": 10.864, "b": 13.618, "c": 6.904}, "sites": [["Bi", "4a", 0, 0.1069, 0], ["Bi", "8b", 0.192, 0.3888, 0.025], ["As", "4a", 0, 0.3324, 0.5966], ["S", "4a", 0, 0.2688, 0.2079], ["S", "4a", 0, 0.4721, 0.8176], ["S", "8b", 0.1556, 0.2451, 0.7356], ["S", "8b", 0.169, 0.0266, 0.2393]], "relaxed_in": "r²SCAN+rVV10", "starting_structure": "a calculated one from the Alexandria database"}, "ground_state": {"method": "r²SCAN+rVV10", "program": "dft", "energy_above_hull_meV_per_atom": 89, "magnetic_order": "none"}, "notes_on_the_results": {"notes": ["By Löwdin's projections, Bi1's p orbital along the axis of Vzz holds 0.77 electrons, and the two across it 0.69 each on average; Bi2's p orbital along the axis of Vzz holds 0.68 electrons, and the two across it 0.72 each on average. These counts move charge from anions to cations, so they compare only between sites with like neighbours, and to about 0.03 electron. In our tests an imbalance of under 0.2 electron followed the gradient poorly.", "Where the asymmetry is near 1, Vzz's sign and axis say little."]}, "run_times": {"this_property": ["r²SCAN+rVV10 single point with electric field gradients (20 atoms, 90 k-points, 800 eV cutoff): 54 s on 16 vCPUs (AMD EPYC).", "r²SCAN+rVV10 single point (20 atoms, 90 k-points): 24 s on 16 vCPUs (AMD EPYC).", "Together these used 21 vCPU-minutes."]}}